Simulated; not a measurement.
{"formula": "La3GaTe6", "space_group": "Cmc2_1", "property": "band gap", "method": {"name": "HSE06, without phonons or spin–orbit coupling, but for the values that name the coupling", "program": "dft", "known_error": "In our tests on 150 semiconductors to which it gave 1 to 4 eV, HSE06 missed the measured gap by 0.3 eV on average, and was up to about 1 eV too narrow in ionic ones."}, "notes": ["HSE06's band edges were sought on its k-mesh, at points where the ground state's bands lie at or near their edges, and where its own levels pointed to a narrower gap. So a place that symmetry doesn't fix is usually taken from those bands, and is only rough.", "The change that spin–orbit coupling makes to the gap is from HSE06 made self-consistent with it.", "HSE06's band edges weren't searched for again with the coupling, so its gap with that may really be narrower.", "In our tests on 16 gaps under 4 eV, HSE06 with the coupling was 0.2 eV narrower than measured on average, and it can be 1 eV narrower in an ionic crystal.", "Coordinates of k are in the reciprocal axes of the conventional cell."], "caution": "The crystal's structure or ground state is in some doubt; see the notes after the results.", "values": {"band_gap_eV": 1.53, "gap_type": "indirect", "valence_top_at": "Γ", "conduction_bottom_at": "near k = (0, 0, 0.33)", "least_direct_gap_eV": 1.67, "least_direct_gap_at": "zone-boundary point k = (0, 1, 0)", "band_gap_with_spin_orbit_eV": 1.33, "least_direct_gap_with_spin_orbit_eV": 1.47}, "structure": {"cell": {"a": 12.512, "b": 15.355, "c": 7.444}, "sites": [["La", "4a", 0, 0.0983, 0], ["La", "8b", 0.1809, 0.4031, 0.1084], ["Ga", "4a", 0, 0.2974, 0.6476], ["Te", "4a", 0, 0.279, 0.2979], ["Te", "4a", 0, 0.4584, 0.7867], ["Te", "8b", 0.1624, 0.0364, 0.3034], ["Te", "8b", 0.1681, 0.2361, 0.8176]], "relaxed_in": "r²SCAN+rVV10", "starting_structure": "a calculated one from the Alexandria database"}, "ground_state": {"method": "r²SCAN+rVV10", "program": "dft", "energy_above_hull_meV_per_atom": 52, "band_gap_eV": 1.17, "band_gap_with_spin_orbit_eV": 1.01, "magnetic_order": "none"}, "notes_on_the_results": {"notes": ["At their nearest, the two edges' k-points lie 0.28 Å⁻¹ apart.", "The remaining notes are on the crystal's structure and ground state.", "The ground state's band edges weren't searched for again with spin–orbit coupling, so its gap with that may be too wide."]}, "run_times": {"this_property": ["HSE06 single point with band energies, 2 runs (20 atoms): 26 s (8 k-points, bands at 1 k-point) and 55 s (16 k-points, bands at 4 k-points) on 32 vCPUs (AMD EPYC).", "HSE06+SOC single point with band energies (20 atoms, 8 k-points, bands at 1 k-point): 2.9 min on 32 vCPUs (AMD EPYC).", "Together these used 2.3 vCPU-hours."]}}